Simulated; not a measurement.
{"formula": "W5Mo7", "space_group": "P2/m", "property": "optical response and colour of a metal", "method": {"name": "r²SCAN", "program": "dft", "known_error": "In our tests on 21 metals, its reflectance near 633 nm missed the measured one by 4 percentage points in the median, but by 19 to 28 in copper, TiN and AuAl₂, and in an earlier test by 38 in VN."}, "notes": ["The spectrum is that of independent particles, without local fields or spin–orbit coupling. The free electrons' damping isn't calculated, but taken as 0.1 eV. The transitions between bands are smeared by 0.1 eV, and their lifetimes, which would smooth peaks and dips, are left out.", "A reflectance is a flat surface's at normal incidence, and the colour is that of its mirror reflection in daylight. They and ε are means over polarisations. The film is free-standing and has that mean ε, and the sunlight is AM1.5G. The sphere is far smaller than the wavelength, and a value for a range is a mean over photon energy.", "The lowest plasmon is taken as the first energy at which ε₁ rises through zero with an ε₂ under 2, or under 5 if that zero is sharp. The strongest peak of energy loss can lie far higher. Over 8 eV ε₁ often grazes zero, so the plasmon can be many eV wide, and another zero could have counted. Its energy hasn't been tested against measurement."], "structure": {"cell": {"a": 5.473, "b": 4.467, "c": 7.734, "beta": 90.01}, "sites": [["W", "1a", 0, 0, 0], ["W", "1d", 0.5, 0, 0], ["W", "1f", 0, 0.5, 0.5], ["W", "2n", 0.168, 0.5, 0.8335], ["Mo", "1h", 0.5, 0.5, 0.5], ["Mo", "2m", 0.1663, 0, 0.3333], ["Mo", "2m", 0.333, 0, 0.6662], ["Mo", "2n", 0.3327, 0.5, 0.1671]], "relaxed_in": "r²SCAN", "starting_structure": "a calculated one from the Alexandria database"}, "values": {"unscreened_plasma_energy_of_free_electrons_eV": 7.72, "polarisation_of_plasmon_and_onset": "none, as they are those of the mean ε", "lowest_plasmon_eV": 10.84, "interband_onset_eV": null, "reflectance_percent": {"450 nm": 57, "550 nm": 57, "633 nm": 58, "650 nm": 58}, "permittivity_at_633_nm": {"ε1": 3.9, "ε2": 30}, "interband_ε2": {"0.5 eV": 19, "0.75 eV": 24, "1 eV": 21, "1.25 eV": 18, "1.5 eV": 21, "2 eV": 29, "3 eV": 24, "5 eV": 27}, "colour_CIELAB": {"L*": 80, "a*": 1, "b*": 1, "C*": 1}, "sunlight_absorbed_by_an_opaque_piece_percent": 36, "daylight_through_a_10_nm_film_percent": 15, "width_of_hyperbolic_range_eV": 0.0, "absorption_of_a_small_sphere_in_water_um2_per_um3": {"400 to 700 nm": 9.4, "700 to 1350 nm": 5.0}, "mean_interband_ε2_from_800_to_2500_nm": 21}, "ground_state": {"method": "r²SCAN", "program": "dft", "energy_above_hull_meV_per_atom": 7, "magnetic_order": "none"}, "notes_on_the_results": {"notes": ["The mean ε₁ first rises through zero at 1.49 eV, but with an ε₂ of 22 that is too damped to count as a plasmon. The lowest zero that is sharp, or has little loss, is the plasmon at 10.84 eV.", "Up to 8 eV, the mean ε₂ of the transitions between bands has local peaks of 29 at 2.0 eV and 27 at 5.0 eV. It is already over 1 at 0.3 eV, the lowest energy that is looked at, so no onset is given. A clear window, in which it stays under 1 just above the plasmon, is looked for only where the plasmon lies under 5 eV.", "Between 0.5 and 5 eV, a small sphere of it in water absorbs with its most prominent peak at 1.44 eV, where its cross-section for each volume is 7.1 μm² per μm³ and ε is −2.2 + 22i. By 5 eV that cross-section has risen further, to 20. The sphere's plasmon needs ε₁ near −3.5 and a small ε₂.", "From 2.88 eV to 2.94 eV, ε₁ is negative for one polarisation and positive for another, and that is the widest of several such stretches. But to count as hyperbolic it has to be larger in size than ε₂ in both, and no such range is 0.05 eV wide. Within that stretch it comes nearest at 2.92 eV, where ε is −0.04 + 25i nearly perpendicular to the bc plane and 0.61 + 25i along b."]}, "run_times": {"this_property": ["r²SCAN single point with independent-particle optics (12 atoms, 300 k-points, 75-point k-mesh for the optics, 206 bands, k·p interpolation between the k-points): 2.7 min on 16 vCPUs (AMD EPYC)."]}}